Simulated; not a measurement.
{"formula": "Sr2AuZn", "space_group": "Amm2", "property": "electric field gradients and quadrupole couplings", "method": {"name": "r²SCAN", "program": "dft", "known_error": "These runs use's own PAW data, which differ from the ground state's."}, "notes": ["The gradients are for atoms at rest. Vzz is the tensor's principal value of largest size. A coupling is the size of eQVzz/h, for the isotope's tabulated quadrupole moment Q (Stone, IAEA, INDC(NDS)-0833, 2021). A site's number counts its element's sites in the structure's order.", "Spin–orbit coupling is left out, which can move the gradients at and beside Au. In our tests it moved some heavy elements' by next to nothing, and Bi's in Bi₂Se₃ by over half."], "caution": "Some of these results are doubtful; see the notes after them.", "values": {"sites": {"Sr1": {"Vzz_1e21_V_per_m2": -1.56, "asymmetry": 0.49, "isotope": "87Sr", "quadrupole_coupling_size_MHz": 11.5, "highest_NQR_line_MHz": 1.88}, "Sr2": {"Vzz_1e21_V_per_m2": -2.93, "asymmetry": 0.59, "isotope": "87Sr", "quadrupole_coupling_size_MHz": 21.6, "highest_NQR_line_MHz": 3.5}, "Au": {"Vzz_1e21_V_per_m2": 16.8, "asymmetry": 0.8, "Vzz_axis": "along b", "isotope": "197Au", "quadrupole_coupling_size_MHz": 222, "highest_NQR_line_MHz": 122}, "Zn": {"Vzz_1e21_V_per_m2": 3.95, "asymmetry": 0.61, "isotope": "67Zn", "quadrupole_coupling_size_MHz": 11.7, "highest_NQR_line_MHz": 3.29}}}, "structure": {"cell": {"a": 4.557, "b": 4.557, "c": 11.674}, "sites": [["Sr", "2a", 0, 0, 0], ["Sr", "2b", 0.5, 0, 0.2847], ["Au", "2a", 0, 0, 0.7041], ["Zn", "2b", 0.5, 0, 0.5833]], "relaxed_in": "r²SCAN", "starting_structure": "a calculated one from the Alexandria database"}, "ground_state": {"method": "r²SCAN", "program": "dft", "energy_above_hull_meV_per_atom": 4, "magnetic_order": "none"}, "notes_on_the_results": {"notes": ["By Löwdin's projections in the DFT code, Au's d orbitals hold 9.71 electrons, and dxy + dx²−y² − (dxz + dyz)/2 − dz² is 0.00, with z along the axis of Vzz. These counts move charge from anions to cations, so they compare only between sites with like neighbours, and to about 0.03 electron. A positive imbalance makes Vzz more positive, but uneven p orbitals, which aren't counted, often outweigh it.", "The gradient at Au is less sure than the known error says. Those of linear gold(I) were 11 to 38% too small, and those of square-planar gold(III) up to 1.9 mm/s off, most of all where the measured one is near zero.", "At Sr1, Sr2 and Zn, a coarser mesh of k-points may change the gradient by up to a quarter, or by 0.04 × 10²¹ V/m² where it is small.", "Where the asymmetry is near 1, Vzz's sign and axis say little."]}, "run_times": {"this_property": ["r²SCAN single point with electric field gradients (4 atoms, 8,400 k-points): 5.4 min on 4 vCPUs (Intel Xeon).", "r²SCAN single point with electric field gradients on a coarser k-mesh as a check (4 atoms, 3,234 k-points): 1.9 min on 4 vCPUs (Intel Xeon).", "r²SCAN single point (4 atoms, 1,760 k-points): 56 s on 4 vCPUs (AMD EPYC).", "Together these used 33 vCPU-minutes."]}}